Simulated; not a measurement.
{"formula": "PbCdS2", "space_group": "R-3m", "property": "electric field gradients and quadrupole couplings", "method": {"name": "r²SCAN", "program": "dft", "known_error": "In our tests on 74 crystals, 83 quadrupole couplings of various elements lay typically 10% from the measured ones, and within 25% four times in five, though small ones can be far off."}, "notes": ["The gradients are for atoms at rest. Vzz is the tensor's principal value of largest size. A coupling is the size of eQVzz/h, for the isotope's tabulated quadrupole moment Q (Stone, IAEA, INDC(NDS)-0833, 2021).", "Spin–orbit coupling is left out, which can move the gradients at and beside Pb. In our tests it moved some heavy elements' by next to nothing, and Bi's in Bi₂Se₃ by over half.", "We haven't compared a gradient at Pb with measurement, so the known error doesn't cover it.", "The remaining notes are on the crystal's structure and ground state.", "With spin–orbit coupling a gap in r²SCAN is usually too narrow, so it needn't be nearer the real one than the gap without."], "caution": "The crystal's structure or ground state is in some doubt; see the notes after the results.", "values": {"sites": {"Pb": {"Vzz_1e21_V_per_m2": -1.14, "asymmetry": 0.0}, "Cd": {"Vzz_1e21_V_per_m2": 1.6, "asymmetry": 0.0}, "S": {"Vzz_1e21_V_per_m2": 0.23, "asymmetry": 0.0, "Vzz_axis": "along c", "isotope": "33S", "quadrupole_coupling_size_MHz": 0.385, "highest_NQR_line_MHz": 0.192}}}, "structure": {"cell": {"a": 4.035, "c": 19.828}, "sites": [["Pb", "3a", 0, 0, 0], ["Cd", "3b", 0, 0, 0.5], ["S", "6c", 0, 0, 0.2412]], "relaxed_in": "r²SCAN", "starting_structure": "a calculated one from the Alexandria database"}, "ground_state": {"method": "r²SCAN", "program": "dft", "energy_above_hull_meV_per_atom": 56, "magnetic_order": "none"}, "notes_on_the_results": {"notes": ["By Löwdin's projections, S's p orbital along the axis of Vzz holds 1.64 electrons, and the two across it 1.66 each on average. These counts move charge from anions to cations, so they compare only between sites with like neighbours, and to about 0.03 electron. In our tests an imbalance of under 0.2 electron followed the gradient poorly.", "The remaining notes are on the crystal's structure and ground state.", "Spin–orbit coupling narrows the gap in r²SCAN little, if at all. In our tests on such compounds of Pb, Bi or Po, that gap was typically 20 to 30% narrower than HSE06's, which may itself be too wide."]}, "run_times": {"this_property": ["r²SCAN single point with electric field gradients (4 atoms, 500 k-points): 5 s on 4 vCPUs (Intel Xeon).", "r²SCAN single point (4 atoms, 500 k-points): 4 s on 4 vCPUs (Intel Xeon).", "Together these used 36 vCPU-seconds."]}}